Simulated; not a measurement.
{"formula": "BaPdSnGe2", "space_group": "I4mm", "property": "optical response and colour of a metal", "method": {"name": "r²SCAN", "program": "dft", "known_error": "In our tests on 21 metals, its reflectance near 633 nm missed the measured one by 4 percentage points in the median, but by 19 to 28 in copper, TiN and AuAl₂, and in an earlier test by 38 in VN."}, "notes": ["The spectrum is that of independent particles, without local fields or spin–orbit coupling. The free electrons' damping isn't calculated, but taken as 0.1 eV. The transitions between bands are smeared by 0.1 eV, and their lifetimes, which would smooth peaks and dips, are left out.", "A reflectance is a flat surface's at normal incidence, and the colour is that of its mirror reflection in daylight. They and ε are means over polarisations. The film is free-standing and has that mean ε, and the sunlight is AM1.5G. The sphere is far smaller than the wavelength, and a value for a range is a mean over photon energy.", "The lowest plasmon is taken as the first energy at which ε₁ rises through zero with an ε₂ under 2, or under 5 if that zero is sharp. The strongest peak of energy loss can lie far higher. Over 8 eV ε₁ often grazes zero, so the plasmon can be many eV wide, and another zero could have counted. Its energy hasn't been tested against measurement."], "values": {"unscreened_plasma_energy_of_free_electrons_eV": 5.19, "least_unscreened_plasma_energy_over_polarisations_eV": 4.09, "polarisation_of_plasmon_and_onset": "across c", "lowest_plasmon_eV": 11.71, "interband_onset_eV": null, "reflectance_percent": {"450 nm": 51, "550 nm": 52, "633 nm": 52, "650 nm": 52}, "permittivity_at_633_nm": {"ε1": 0.4, "ε2": 16}, "interband_ε2": {"0.5 eV": 56, "0.75 eV": 23, "1 eV": 23, "1.25 eV": 18, "1.5 eV": 16, "2 eV": 15, "3 eV": 13, "5 eV": 7.5}, "colour_CIELAB": {"L*": 77, "a*": -1, "b*": 0, "C*": 1}, "sunlight_absorbed_by_an_opaque_piece_percent": 41, "daylight_through_a_10_nm_film_percent": 27, "width_of_hyperbolic_range_eV": 0.0, "absorption_of_a_small_sphere_in_water_um2_per_um3": {"400 to 700 nm": 16, "700 to 1350 nm": 6.3}, "mean_interband_ε2_from_800_to_2500_nm": 24}, "structure": {"cell": {"a": 4.731, "c": 10.586}, "sites": [["Ba", "2a", 0, 0, 0], ["Pd", "2a", 0, 0, 0.3473], ["Sn", "2a", 0, 0, 0.6059], ["Ge", "4b", 0, 0.5, 0.2559]], "relaxed_in": "r²SCAN", "starting_structure": "a calculated one from the Open Quantum Materials Database"}, "ground_state": {"method": "r²SCAN", "program": "dft", "energy_above_hull_meV_per_atom": 21, "magnetic_order": "none"}, "notes_on_the_results": {"notes": ["The free electrons' plasma energy is 5.19 eV (5.7 across c and 4.1 along c). The plasmon is given for light polarised across c, where the crystal conducts best. With the transitions between bands, the lowest plasmon lies at 11.71 eV, where that polarisation's ε₁ rises through zero and ε₂, with the free electrons' part, is 0.90.", "For light polarised across c, the ε₂ of the transitions between bands is already over 1 at 0.3 eV, the lowest energy that is looked at, so no onset is given. A clear window, in which it stays under 1 just above the plasmon, is looked for only where the plasmon lies under 5 eV.", "At 633 nm, by axis, ε is −4.4 + 16i across c and 10 + 15i along c. Depending on the polarisation, it reflects 56% across c and 44% along c, a contrast of 12 points.", "The absorption of a small sphere of it in water has no strong, clear peak between 0.5 and 5 eV, but rises to 67 μm² per μm³ by 5 eV. The sphere's plasmon needs ε₁ near −3.5 and a small ε₂.", "From 1.01 eV to 3.52 eV, ε₁ is negative for one polarisation and positive for another. But to count as hyperbolic it has to be larger in size than ε₂ in both, and no such range is 0.05 eV wide. Within that stretch it comes nearest at 1.44 eV, where ε is −12 + 19i across c and 7.2 + 12i along c."]}, "run_times": {"this_property": ["r²SCAN single point with independent-particle optics (5 atoms, 512 k-points, 80 bands, k·p interpolation between the k-points): 71 s on 4 vCPUs (AMD EPYC)."]}}